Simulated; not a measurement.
{"formula": "HoMg2", "space_group": "P6_3/mmc", "property": "optical response and colour of a metal", "method": {"name": "r²SCAN", "program": "our DFT code", "known_error": "In our tests on 21 metals, its reflectance near 633 nm missed the measured one by 4 percentage points in the median, but by 19 to 28 in copper, TiN and AuAl₂, and in an earlier test by 38 in VN."}, "notes": ["The spectrum is that of independent particles, without local fields or spin–orbit coupling. The free electrons' damping isn't calculated, but taken as 0.1 eV. The transitions between bands are smeared by 0.1 eV, and their lifetimes, which would smooth peaks and dips, are left out.", "A reflectance is a flat surface's at normal incidence, and the colour is that of its mirror reflection in daylight. They and ε are means over polarisations. The film is free-standing and has that mean ε, and the sunlight is AM1.5G. The sphere is far smaller than the wavelength, and a value for a range is a mean over photon energy. The dip is the lowest clear local minimum from 390 to 750 nm, and its place is only rough.", "The 4f electrons of Ho are held in the core, so every transition from or to them is missing.", "The lowest plasmon is taken as the first energy at which ε₁ rises through zero with an ε₂ under 2, or under 5 if that zero is sharp. The strongest peak of energy loss can lie far higher. Over 8 eV ε₁ often grazes zero, so the plasmon can be many eV wide, and another zero could have counted. Its energy hasn't been tested against measurement.", "The remaining notes are on the crystal's structure and ground state.", "Ho is calculated as trivalent, with its 4f electrons held in the core, so their moment and levels are left out. Its PAW file is pslibrary's, regenerated with an added f projector that was set by agreement with VASP."], "structure": {"cell": {"a": 6.02, "c": 9.766}, "sites": [["Ho", "4f", "1/3", "2/3", 0.0644], ["Mg", "2a", 0, 0, 0], ["Mg", "6h", 0.8291, 0.6582, 0.25]], "relaxed_in": "r²SCAN", "starting_structure": "a calculated one from the Materials Project"}, "values": {"unscreened_plasma_energy_of_free_electrons_eV": 3.39, "least_unscreened_plasma_energy_over_polarisations_eV": 3.22, "polarisation_of_plasmon_and_onset": "none, as they are those of the mean ε", "lowest_plasmon_eV": 11.54, "interband_onset_eV": null, "reflectance_percent": {"450 nm": 55, "550 nm": 47, "633 nm": 51, "650 nm": 54}, "permittivity_at_633_nm": {"ε1": -3.6, "ε2": 9.3}, "dip_in_reflectance": {"wavelength_nm": 560, "reflectance_percent": 46}, "interband_ε2": {"0.5 eV": 115, "0.75 eV": 59, "1 eV": 34, "1.25 eV": 18, "1.5 eV": 10, "2 eV": 9.4, "3 eV": 9.9, "5 eV": 5.2}, "plasmonic_quality_−ε1/ε2_at_633_nm": 0.39, "colour_CIELAB": {"L*": 75, "a*": 3, "b*": -7, "C*": 7}, "sunlight_absorbed_by_an_opaque_piece_percent": 33, "daylight_through_a_10_nm_film_percent": 36, "width_of_hyperbolic_range_eV": 0.0, "absorption_of_a_small_sphere_in_water_um2_per_um3": {"400 to 700 nm": 23, "700 to 1350 nm": 5.7}, "mean_interband_ε2_from_800_to_2500_nm": 42}, "ground_state": {"method": "r²SCAN", "program": "our DFT code", "energy_above_hull_meV_per_atom": 0, "magnetic_order_without_4f_moments": "none"}, "notes_on_the_results": {"notes": ["The free electrons' plasma energy is 3.39 eV (3.5 across c and 3.2 along c). With the transitions between bands, the lowest plasmon lies at 11.54 eV, where the mean ε₁ rises through zero and ε₂, with the free electrons' part, is 0.18.", "Up to 8 eV, the mean ε₂ of the transitions between bands has a local peak of 14 at 2.4 eV. It is already over 1 at 0.3 eV, the lowest energy that is looked at, so no onset is given. A clear window, in which it stays under 1 just above the plasmon, is looked for only where the plasmon lies under 5 eV.", "At 633 nm, depending on the polarisation, it reflects 50% across c and 53% along c, a contrast of 2 points by the unrounded values.", "Between 0.5 and 5 eV, a small sphere of it in water absorbs with its most prominent peak at 1.95 eV, where its cross-section for each volume is 23 μm² per μm³ and ε is −4.3 + 8.9i for the polarisation that absorbs most. By 5 eV that cross-section has risen further, to 99. The sphere's plasmon needs ε₁ near −3.5 and a small ε₂."]}, "run_times": {"this_property": ["Our DFT code, r²SCAN single point with independent-particle optics (12 atoms, 245 k-points, 105 empty bands): 14 min on 4 vCPUs (AMD EPYC)."]}}